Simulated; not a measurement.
{"formula": "Na2ZrTeSe2", "space_group": "C2/m", "property": "relaxed structure and formation energy", "method": {"name": "r²SCAN+rVV10", "program": "dft"}, "notes": ["A learned potential took the relaxation's first steps, and DFT finished it. No distortion of lower symmetry was looked for, except any that an order of spins or orbitals brings, so the crystal may be unstable against one.", "The values with spin–orbit coupling rest on a further run, with no atom moved. All the others leave it out.", "The hull is built from a list of measured and predicted phases of these elements, in the same method. Most of those were relaxed by a learned potential and then loosely by DFT, which in a few left the potential's cell as it was.", "In our tests the cohesive energies of 22 transition metals missed by 0.4 eV per atom on average, and a compound carries its elements' errors in proportion.", "A label such as Na1 counts that element's sites, in the structure's order.", "Our list of phases has no other structure of this formula, so none was compared.", "The gap in r²SCAN+rVV10 is typically 20 to 30% too narrow, by our tests.", "With spin–orbit coupling a gap in r²SCAN+rVV10 is usually too narrow, so it needn't be nearer the real one than the gap without."], "values": {"formation_energy_eV_per_atom": -1.389, "energy_above_hull_meV_per_atom": 16, "cohesive_energy_eV_per_atom": 4.08, "band_gap_eV": 1.23, "gap_is_direct": false, "least_direct_gap_eV": 1.59, "density_g_per_cm3": 4.53, "volume_Å3_per_atom": 25.81, "magnetic_order": "none", "formation_energy_with_spin_orbit_eV_per_atom": -1.386, "band_gap_with_spin_orbit_eV": 1.09, "least_direct_gap_with_spin_orbit_eV": 1.45, "dimensions_of_bonding": 3, "is_polar": false, "nearest_neighbours_Å": {"Zr–Se": 2.66, "Na–Se": 2.91, "Na–Te": 2.93}, "neighbours": {"Na1": "2 Te at 2.93 Å and 4 Se at 3.16 Å [NaTe₂Se₄ octahedron, angles 81 to 99°]", "Na2": "2 Te at 2.99 Å and 4 Se at 3.01 Å [NaTe₂Se₄ octahedron, angles 84 to 96°]", "Na3": "4 Se (2 at 2.91 and 2 at 3.19 Å) and 2 Te at 3.10 Å [NaSe₄Te₂ octahedron, angles 80 to 99°]", "Zr": "4 Se (2 at 2.66 and 2 at 2.73 Å) and 2 Te at 2.96 Å [ZrSe₄Te₂ octahedron, angles 81 to 98°]", "Te": "4 Na (1 at 2.93, 1 at 2.99 and 2 at 3.10 Å) and 2 Zr at 2.96 Å", "Se": "2 Zr at 2.66 and 2.73 Å and 4 Na at 2.91 to 3.19 Å"}, "shortest_distances_of_other_pairs_Å": {"Zr–Zr": 3.93, "Na–Zr": 3.99}, "lowest_mixture_of_other_formulas": [{"formula": "Na2ZrSe3", "space_group": "C2/m", "share_of_atoms": 0.667, "formation_energy_eV_per_atom": -1.544, "structure_is_from": "the Materials Project"}, {"formula": "Na2ZrTe3", "space_group": "C2/m", "share_of_atoms": 0.333, "formation_energy_eV_per_atom": -1.127, "structure_is_by_analogy": true}], "energy_above_that_mixture_meV_per_atom": 16}, "structure": {"cell": {"a": 7.047, "b": 12.486, "c": 7.459, "beta": 109.27}, "sites": [["Na", "2a", 0, 0, 0], ["Na", "2d", 0, 0.5, 0.5], ["Na", "4g", 0, 0.331, 0], ["Zr", "4h", 0, 0.1801, 0.5], ["Te", "4i", 0.2259, 0, 0.7325], ["Se", "8j", 0.2421, 0.1799, 0.2801]], "relaxed_in": "r²SCAN+rVV10", "before_relaxation": {"source": "a calculated one, made by putting other elements into a structure from the Materials Project or the Crystallography Open Database and relaxing it with the learned potential PET-OMat", "space_group": "C2/m", "cell": {"a": 7.166, "b": 12.621, "c": 7.588, "beta": 108.99}, "sites": [["Na", "2a", 0, 0, 0], ["Na", "2d", 0, 0.5, 0.5], ["Na", "4g", 0, 0.3338, 0], ["Zr", "4h", 0, 0.1823, 0.5], ["Te", "4i", 0.2181, 0, 0.7272], ["Se", "8j", 0.2402, 0.182, 0.2818]]}}, "notes_on_the_results": {"notes": ["Through their 2 Te and 4 Se, Na1 and Na3 each share edges with 8 Na and 4 Zr, and corners with 2 Na (Na–Te/Se–Na 168 to 173°) and 4 Zr. Through its 2 Te and 4 Se, Na2 shares edges with 6 Na and 6 Zr, and corners with 6 Na (Na–Se/Te–Na 168 to 173°). Through its 2 Te and 4 Se, Zr shares edges with 9 Na and 3 Zr, and corners with 6 Na.", "The formation energy is relative to bcc Na, ω-Zr (lower in r²SCAN+rVV10 than its usual form), trigonal Te and trigonal Se.", "No moments survive from a start with parallel spins.", "The band gap is indirect, from Γ to a point near k = (0.54, 0.3, −0.35). The least direct gap lies at Γ. Here k is in the reciprocal axes of the conventional cell."], "on_the_method": {"known_error": "On compounds with a large volume per atom in our tests, it missed measured formation enthalpies by 0.06 eV per atom and volumes by 1.7% on average. Its competing phases and elements may have used any of our builds. Put on one zero, their energies agreed within 0.13 meV per atom in nine of ten, but about one magnetic run in fifty ended in another state."}}, "run_times": {"relaxation_and_ground_state": ["The learned potential PET-MAD, first guess at the structure, which DFT may not use (12 atoms): 11 s on 4 vCPUs (AMD EPYC).", "r²SCAN+rVV10 single point, 2 runs (12 atoms): 12 s (3×3×3 k-mesh) and 28 s (40 k-points, spin-polarised) on 4 vCPUs (Intel Xeon).", "r²SCAN+rVV10 single point (12 atoms, 135 k-points): 11 s on 16 vCPUs (Intel Xeon).", "r²SCAN+rVV10 relaxation (12 atoms, 40 k-points, 6 steps): 13 s on 16 vCPUs (Intel Xeon).", "r²SCAN+rVV10 single point with band energies, 2 runs (12 atoms, 40 k-points): 16 s (bands at 77 k-points) and 16 s (bands at 46 k-points) on 16 vCPUs (Intel Xeon).", "r²SCAN+rVV10 single point with band energies (12 atoms, 40 k-points, bands at 17 k-points): 19 s on 4 vCPUs (Intel Xeon).", "r²SCAN+rVV10+SOC single point with band energies, 2 runs (12 atoms, 3×3×3 k-mesh): 6 s (with a search for the band edges over many further k-points) and 14 s (bands at 12 k-points) on 16 vCPUs.", "Together these used 25 vCPU-minutes."]}}